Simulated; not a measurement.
{"formula": "CuGaGe13Si17", "space_group": "Pm", "property": "band gap", "method": {"name": "HSE06, without phonons or spin–orbit coupling", "program": "dft", "known_error": "In our tests HSE06 closed several narrow gaps, of up to 0.3 eV, and an optical one of 0.75 eV. A zero can also be false where the real crystal has a lower symmetry."}, "structure": {"cell": {"a": 5.546, "b": 3.906, "c": 31.129, "beta": 90.96}, "sites": [["Cu", "1a", 0.0029, 0, -0.0037], ["Ga", "1a", 0.2263, 0, 0.0641], ["Ge", "1a", -0.0133, 0, 0.2547], ["Ge", "1a", 0.0221, 0, 0.5041], ["Ge", "1a", 0.0457, 0, 0.7566], ["Ge", "1a", 0.2293, 0, 0.1896], ["Ge", "1a", 0.2527, 0, 0.3184], ["Ge", "1a", 0.2769, 0, 0.5692], ["Ge", "1a", 0.3019, 0, 0.8216], ["Ge", "1b", 0.5288, 0.5, 0.6922], ["Ge", "1b", 0.4898, 0.5, 0.1915], ["Ge", "1b", 0.555, 0.5, 0.9447], ["Ge", "1b", 0.4986, 0.5, 0.063], ["Ge", "1b", 0.7598, 0.5, 0.5043], ["Ge", "1b", 0.7841, 0.5, 0.7573], ["Si", "1a", 0.0237, 0, 0.6312], ["Si", "1a", 0.0013, 0, 0.3806], ["Si", "1a", 0.0508, 0, 0.8844], ["Si", "1a", 0.2781, 0, 0.6924], ["Si", "1a", 0.2638, 0, 0.4409], ["Si", "1a", 0.3038, 0, 0.9462], ["Si", "1a", 0.9716, 0, 0.127], ["Si", "1b", 0.5067, 0.5, 0.4407], ["Si", "1b", 0.5044, 0.5, 0.318], ["Si", "1b", 0.5277, 0.5, 0.5687], ["Si", "1b", 0.5526, 0.5, 0.8217], ["Si", "1b", 0.7369, 0.5, 0.2554], ["Si", "1b", 0.7324, 0.5, 0.1284], ["Si", "1b", 0.7575, 0.5, 0.3799], ["Si", "1b", 0.7819, 0.5, 0.6301], ["Si", "1b", 0.8092, 0.5, 0.8824], ["Si", "1b", 0.8005, 0.5, 0.0097]], "relaxed_in": "r²SCAN", "starting_structure": "a calculated one from the Open Quantum Materials Database"}, "values": {"band_gap_eV": 0.0}, "ground_state": {"method": "r²SCAN", "program": "dft", "energy_above_hull_meV_per_atom": 73, "band_gap_eV": 0.0, "magnetic_order": "none"}, "run_times": {"this_property": ["HSE06 single point with band energies (32 atoms, 18 k-points, bands at 8 k-points): 64 s on 32 vCPUs (AMD EPYC)."]}}